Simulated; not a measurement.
{"series": "Ions by the loss of H from GaH(NH2)ₙ, in the gas", "what_changes": "the number of NH2 ligands, n", "about": "These values are gathered from the members' own records, and the series may have further members that aren't given here. A pair of members is compared in the methods that have both. The methods disagree on it if two put it in opposite orders, each by more than any stated margin, and it's otherwise too close to tell if one is within that margin. Signs are counted likewise. A percentage is null where the mean size is within the margin. Agreement between methods doesn't show that they're right.", "quantities": [{"quantity": "the threshold at 0 K of dissociative attachment, with the electron on what is lost, in eV", "methods_and_checks": ["A threshold is the least energy that an electron has to bring for the parts at rest, with no barrier or resonance calculated, and a negative one means that the step gives out energy. Single points in PySCF, in a triple-zeta basis with diffuse functions (quadruple zeta for CCSD(T)), on ωB97X-D3(BJ) structures, with a shared spin–orbit shift and, unless the value is vertical, zero-point energy. A member may never have been made. Each ion has the lowest form that any start reached. Other isomers weren't searched for, and may lie lower. Thresholds of attachment aren't checked against measurements."], "members": [{"member": "e⁻ + GaH → Ga + H⁻", "ωB97M-V": 2.03, "PBE0-D3(BJ)": 2.1, "r²SCAN-D4": 2.06, "B2GP-PLYP-D3(BJ)": 2.21, "CCSD(T)": 2.08}, {"member": "e⁻ + GaH(NH2) → Ga(NH2) + H⁻", "ωB97M-V": 0.48, "PBE0-D3(BJ)": 0.72, "r²SCAN-D4": 0.76, "B2GP-PLYP-D3(BJ)": 0.74, "CCSD(T)": 0.55}, {"member": "e⁻ + GaH(NH2)2 → Ga(NH2)2 + H⁻", "ωB97M-V": 2.79, "PBE0-D3(BJ)": 2.82, "r²SCAN-D4": 2.74, "B2GP-PLYP-D3(BJ)": 2.98, "CCSD(T)": 2.87}], "agreement": {"margin": 0.05, "all methods": {"on_each_member's_sign": {"agree": 3, "disagree": 0}, "on_each_pair's_order": {"agree": 3, "disagree": 0}}, "PBE0-D3(BJ) against ωB97M-V": {"on_each_member's_sign": {"agree": 3, "disagree": 0}, "on_each_pair's_order": {"agree": 3, "disagree": 0}, "mean_difference": 0.113, "mean_absolute_difference_as_percent_of_the_mean_size": 6.4, "mean_absolute_difference_in_changes_between_members_as_percent_of_their_mean_size": 9.1}, "r²SCAN-D4 against ωB97M-V": {"on_each_member's_sign": {"agree": 3, "disagree": 0}, "on_each_pair's_order": {"agree": 3, "disagree": 0}, "mean_difference": 0.0867, "mean_absolute_difference_as_percent_of_the_mean_size": 6.8, "mean_absolute_difference_in_changes_between_members_as_percent_of_their_mean_size": 14.3}, "B2GP-PLYP-D3(BJ) against ωB97M-V": {"on_each_member's_sign": {"agree": 3, "disagree": 0}, "on_each_pair's_order": {"agree": 3, "disagree": 0}, "mean_difference": 0.21, "mean_absolute_difference_as_percent_of_the_mean_size": 11.9, "mean_absolute_difference_in_changes_between_members_as_percent_of_their_mean_size": 3.5}, "CCSD(T) against ωB97M-V": {"on_each_member's_sign": {"agree": 3, "disagree": 0}, "on_each_pair's_order": {"agree": 3, "disagree": 0}, "mean_difference": 0.0667, "mean_absolute_difference_as_percent_of_the_mean_size": 3.8, "mean_absolute_difference_in_changes_between_members_as_percent_of_their_mean_size": 1.3}}}, {"quantity": "the threshold at 0 K of dissociative ionisation, in eV", "methods_and_checks": ["A threshold is the least energy that an electron has to bring for the parts at rest, with no barrier or resonance calculated, and a negative one means that the step gives out energy. Single points in PySCF, in a triple-zeta basis with diffuse functions (quadruple zeta for CCSD(T)), on ωB97X-D3(BJ) structures, with a shared spin–orbit shift and, unless the value is vertical, zero-point energy. A member may never have been made. Each ion has the lowest form that any start reached. Other isomers weren't searched for, and may lie lower. The check that follows covers only the members that are marked as within it. On 16 measured thresholds of dissociative ionisation (of halomethanes, three hydrides and three carbonyls), ωB97M-V is off by a mean of 0.25 eV (2.1%), which passes the limit of 3% that was set beforehand, as do its trends."], "members": [{"member": "e⁻ + GaH → Ga⁺ + H + 2 e⁻", "ωB97M-V": 8.71, "PBE0-D3(BJ)": 8.72, "r²SCAN-D4": 8.9, "B2GP-PLYP-D3(BJ)": 8.66, "CCSD(T)": 8.78}, {"member": "e⁻ + GaH(NH2) → Ga(NH2)⁺ + H + 2 e⁻", "ωB97M-V": 9.74, "PBE0-D3(BJ)": 9.74, "r²SCAN-D4": 9.97, "B2GP-PLYP-D3(BJ)": 9.76, "CCSD(T)": 9.87}, {"member": "e⁻ + GaH(NH2)2 → Ga(NH2)2⁺ + H + 2 e⁻", "ωB97M-V": 10.13, "PBE0-D3(BJ)": 10.03, "r²SCAN-D4": 10.17, "B2GP-PLYP-D3(BJ)": 10.08, "CCSD(T)": 10.23}], "agreement": {"margin": 0.05, "all methods": {"on_each_member's_sign": {"agree": 3, "disagree": 0}, "on_each_pair's_order": {"agree": 3, "disagree": 0}}, "PBE0-D3(BJ) against ωB97M-V": {"on_each_member's_sign": {"agree": 3, "disagree": 0}, "on_each_pair's_order": {"agree": 3, "disagree": 0}, "mean_difference": -0.03, "mean_absolute_difference_as_percent_of_the_mean_size": 0.4, "mean_absolute_difference_in_changes_between_members_as_percent_of_their_mean_size": 7.7}, "r²SCAN-D4 against ωB97M-V": {"on_each_member's_sign": {"agree": 3, "disagree": 0}, "on_each_pair's_order": {"agree": 3, "disagree": 0}, "mean_difference": 0.153, "mean_absolute_difference_as_percent_of_the_mean_size": 1.6, "mean_absolute_difference_in_changes_between_members_as_percent_of_their_mean_size": 13.4}, "B2GP-PLYP-D3(BJ) against ωB97M-V": {"on_each_member's_sign": {"agree": 3, "disagree": 0}, "on_each_pair's_order": {"agree": 3, "disagree": 0}, "mean_difference": -0.0267, "mean_absolute_difference_as_percent_of_the_mean_size": 0.4, "mean_absolute_difference_in_changes_between_members_as_percent_of_their_mean_size": 4.9}, "CCSD(T) against ωB97M-V": {"on_each_member's_sign": {"agree": 3, "disagree": 0}, "on_each_pair's_order": {"agree": 3, "disagree": 0}, "mean_difference": 0.1, "mean_absolute_difference_as_percent_of_the_mean_size": 1.0, "mean_absolute_difference_in_changes_between_members_as_percent_of_their_mean_size": 4.2}}}, {"quantity": "the threshold at 0 K of dissociative attachment, with the electron on what remains, in eV", "methods_and_checks": ["A threshold is the least energy that an electron has to bring for the parts at rest, with no barrier or resonance calculated, and a negative one means that the step gives out energy. Single points in PySCF, in a triple-zeta basis with diffuse functions (quadruple zeta for CCSD(T)), on ωB97X-D3(BJ) structures, with a shared spin–orbit shift and, unless the value is vertical, zero-point energy. A member may never have been made. Each ion has the lowest form that any start reached. Other isomers weren't searched for, and may lie lower. Thresholds of attachment aren't checked against measurements."], "members": [{"member": "e⁻ + GaH → Ga⁻ + H", "note": "One determinant may give only part of the spin–orbit lowering of the free Ga⁻, so thresholds that produce it may be too high.", "ωB97M-V": 2.62, "PBE0-D3(BJ)": 2.35, "r²SCAN-D4": 2.32, "B2GP-PLYP-D3(BJ)": 2.54, "CCSD(T)": 2.55}, {"member": "e⁻ + GaH(NH2)2 → Ga(NH2)2⁻ + H", "ωB97M-V": 2.09, "PBE0-D3(BJ)": 2.06, "r²SCAN-D4": 2.07, "B2GP-PLYP-D3(BJ)": 2.08, "CCSD(T)": 2.09}], "agreement": {"margin": 0.05, "all methods": {"on_each_member's_sign": {"agree": 2, "disagree": 0}, "on_each_pair's_order": {"agree": 1, "disagree": 0}}, "PBE0-D3(BJ) against ωB97M-V": {"on_each_member's_sign": {"agree": 2, "disagree": 0}, "on_each_pair's_order": {"agree": 1, "disagree": 0}, "mean_difference": -0.15, "mean_absolute_difference_as_percent_of_the_mean_size": 6.4, "mean_absolute_difference_in_changes_between_members_as_percent_of_their_mean_size": 45.3}, "r²SCAN-D4 against ωB97M-V": {"on_each_member's_sign": {"agree": 2, "disagree": 0}, "on_each_pair's_order": {"agree": 1, "disagree": 0}, "mean_difference": -0.16, "mean_absolute_difference_as_percent_of_the_mean_size": 6.8, "mean_absolute_difference_in_changes_between_members_as_percent_of_their_mean_size": 52.8}, "B2GP-PLYP-D3(BJ) against ωB97M-V": {"on_each_member's_sign": {"agree": 2, "disagree": 0}, "on_each_pair's_order": {"agree": 1, "disagree": 0}, "mean_difference": -0.045, "mean_absolute_difference_as_percent_of_the_mean_size": 1.9, "mean_absolute_difference_in_changes_between_members_as_percent_of_their_mean_size": 13.2}, "CCSD(T) against ωB97M-V": {"on_each_member's_sign": {"agree": 2, "disagree": 0}, "on_each_pair's_order": {"agree": 1, "disagree": 0}, "mean_difference": -0.035, "mean_absolute_difference_as_percent_of_the_mean_size": 1.5, "mean_absolute_difference_in_changes_between_members_as_percent_of_their_mean_size": 13.2}}}]}